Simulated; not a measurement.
{"film": "amorphous InGaZnO₄ (cooled at 270 K/ps)", "defect": "an oxygen vacancy", "series": "Oxygen vacancies in amorphous InGaZnO₄ (cooled at 270 K/ps), from site to site", "method": "Plane-wave PAW DFT in our DFT code, at the one k-point (¼, ¼, ¼) and at the film's own fixed lattice. r²SCAN found the structures, with the middle of a smooth cutoff at 330 eV in the searches and then at 540 eV. HSE06, DD-PBE0 and HISS are single points at those structures, at 510 eV. DD-PBE0 has 1/ε∞ = 0.279 of exact exchange, by the film's calculated ε∞, and HISS is a double range-separated hybrid. An even number of electrons was relaxed without spin, and then tested for a lower magnetic state in r²SCAN, but in the hybrids only at saddles with a narrow gap. \"HSE06, relaxed\" is no single point, but has each structure converged again in HSE06. At each charge DFT relaxed starting structures about the site, and for a full shell that stayed there a learned potential proposed more. The lowest form at the site was taken, which needn't be the lowest in the cell. Where hops were searched, it then settled, step by step, into any lower minimum that it reaches with its electrons kept, either over less than 0.2 eV or, if that minimum is no hop away, by a way no higher than its lowest hop. Values are for the settled form unless they say otherwise. A vacancy lies at that O site of the perfect film which is left over when all O are matched to those by the least movement, so it can move while trapped electrons stay on some of the same metals. An ionised one often settles at another site, and its main level then includes that move. Annealing, which wasn't done, would let an ionised one find lower sites and the glass close up further about it, and so raise its levels. A formation energy has the Fermi level at the conduction edge, counts O from ½O₂ and H from ½H₂ at rest, and has Kumagai and Oba's correction for a charge's images. A level (q/q′) is the Fermi level at which those charges tie. Levels are counted from the same method's conduction edge in the perfect cell, with its atoms at rest, so a negative one is in the gap and a positive one in the band. That edge is at Γ, from a 2×2×2 mesh. Electrons that spread over more than a quarter of the atoms are the band's, and give no value. Atoms' shares and charges, lengths and harmonic wavenumbers are r²SCAN's. A free energy adds the ideal gas and three modes for each atom that comes or goes, and no other change in the film's vibrations or edges. To see whether the glass itself had relaxed, each full shell's form was undone, with any missing O put back in the best of up to 25 holes. A form one hop away wasn't, and may include such a gain. It's the end of one of the lowest few hops, and others may end lower. In, Ga and Zn count as bonded to O within 2.65, 2.35 and 2.5 Å, and to H within 2.45, 2.2 and 2.25. A bond to O is broken or made if it passes that by 0.15 Å on both sides. Coordinates are in Å from the O, the vacant site, the H or the middle of two H.", "film's_making": "The film is modelled by 8 cubic, periodic and stoichiometric cells of 168 atoms, with no surface and no hydrogen of their own. A learned potential cooled each from a melt, at 270 K/ps from 1,900 to 700 K, at no pressure. r²SCAN relaxed the cells to zero pressure, though a cube keeps a shear stress of about 1 GPa, and aged them: it put a vacancy (neutral, and +2) or a proton at each O, or a hydride beside each metal atom, relaxed, undid that and relaxed again, and kept any form that was over 0.04 eV lower with no O–O or metal–metal bond. A wider search can still find lower ones. A sputtered or ALD film isn't made so, and its structure may differ.", "known_errors": "At 34 sites r²SCAN's search was repeated with twice the effort and another seed. Of their 60 forms, 49 kept their energy within 0.05 eV. Seven came out lower, by up to 0.4 eV (about 30% of r²SCAN's gap), and four higher, by up to 0.75. Forms in five compositions were relaxed again in cells eight times as large, in r²SCAN at the lower cutoff and with no new search. Some bare vacancies then gave their electrons to the band, and fell by 0.4 to 1.5 eV (30% of r²SCAN's gap or more), so the small cell can hold forms that a film wouldn't. They were all three neutral ones whose filled level lay within 0.3 eV of the conduction edge, three of 13 from there to 0.7, and seven of nine at +1 within 0.6, but none of 13 deeper forms. With electrons kept at the defect, 39 levels moved by 0.05 eV (root mean square; 4% of that gap), and 81 formation energies by 0.06, but 20 others, in which more than five atoms move over 0.5 Å, by 0.18 (15%). At the same structures, 16 r²SCAN levels differed in VASP by 0.04 eV, and 40 formation energies by 0.07 (root mean squares; 3 and 5% of the gap). From each method's conduction edge, 29 levels lay on average 0.57 eV higher in r²SCAN than in the RPA with G₀W₀'s edge, and 0.40 higher in HSE06 (19 and 14% of G₀W₀'s gap). DD-PBE0's and HISS's differed from the RPA's by 2 and 5% of it (root mean squares), though their gaps are 17% wider. Where the ionised vacancy barely stays at its site, how far it settles depends on the search. ", "lab_check": "We found no measured thermodynamic level or formation energy of this defect in an amorphous film, so those and their trends with composition are unchecked. In crystalline ZnO, each method makes the vacancy deep, with no stable +1 charge, as is observed. Its filled level's depth there was 32% (1.0 eV) less than its absorption peak's energy in HSE06, which misses our bar of 0.8 eV, and 9 to 11% less in DD-PBE0 and HISS. With no bar set, 53 neutral vacancies' filled levels in amorphous InGaZnO₄ were compared with the mean optical depths of states in two sorts of transistor, which were put down to vacancies only by comparison with DFT. On average HSE06's were 17 and 31% too shallow, DD-PBE0's 36 and 13% too deep, and HISS's within 15%. HSE06's gap of amorphous InGaZnO₄ is 21% under measured ones, and DD-PBE0's and HISS's are 8 to 9% over.", "cell": {"atoms": "In24 Ga24 Zn24 O96", "side_Å": 12.91, "film's_density_g/cm³": 5.75}, "site": "cell 6, site 136 (InGa2), an O that was chosen at random, apart from its cell's others, but its defect then led to a lower form of the cell, in which it needn't be a typical one", "that_O_in_the_perfect_film": {"its_metals_(and_how_many_O_each_has)": "Ga at 1.79 Å (4 O), Ga at 1.81 Å (4 O), In at 2.16 Å (6 O)", "Bader_charge_e": -1.32, "electron's_potential_energy_over_the_mean_at_O_eV": 0.01}, "cell's_gap_eV": {"r²SCAN": 1.57, "HSE06": 2.72, "DD-PBE0": 3.71, "HISS": 3.64, "HSE06, relaxed": 2.8}, "calculated_static_permittivity_in_the_correction": 12.3, "charges": [{"charge": "+2", "starting_structures": "28, of which 6 went to another place or bonding", "film's_change": {"furthest_move": "Zn by 1.77 Å", "move_over_0.5_Å": "2 Zn, 15 O, 4 Ga and 2 In", "bonds_broken": "5 In–O, 2 Ga–O and 3 Zn–O", "bonds_made": "2 In–O, 4 Ga–O and 5 Zn–O"}, "atoms_within_3.5_Å_xyz": "Ga -0.06 0.76 1.35; O 1.08 1.29 -0.07; O -1.67 -0.19 1.07; Ga 0.63 0.74 -1.85; In -1.70 -1.49 -0.64; O -0.60 -0.64 -2.22; O -0.18 -2.56 0.34; O 0.43 -0.36 2.68; O -0.55 2.13 -2.18; O -0.35 2.31 2.24; In 1.02 -2.32 2.19; O 2.00 0.05 -2.74; O -3.28 -0.05 -1.03", "of_which_the_images'_correction_in_r²SCAN_eV": 0.39}, {"charge": "+1", "starting_structures": "3, of which 1 gave electrons to the conduction band", "trapped_electrons": {"of_the_highest_filled_level": "Ga with 3 O has 22% (and gains 0.40 e), Ga with 4 O has 16% (and gains 0.29 e)", "closest_of_those_metals": "Ga–Ga at 2.83 Å, against 3.26 in the perfect film"}, "film's_change": {"furthest_move": "In by 0.76 Å", "move_over_0.5_Å": "1 In, 2 O and 1 Zn", "bonds_broken": "2 In–O", "bonds_made": "1 In–O and 1 Zn–O"}, "trapped_electrons'_Kohn–Sham_level_eV": {"r²SCAN": -1.12, "HSE06": -1.79, "DD-PBE0": -2.71, "HISS": -2.47, "HSE06, relaxed": -1.79}, "of_which_the_images'_correction_in_r²SCAN_eV": 0.13}, {"charge": "0", "starting_structures": "28, of which 5 gave electrons to the conduction band", "trapped_electrons": {"of_the_highest_filled_level": "Ga with 3 O has 19% (and gains 0.73 e), Ga with 3 O has 13% (and gains 0.50 e)", "closest_of_those_metals": "Ga–Ga at 2.45 Å, against 3.26 in the perfect film"}, "film's_change": {"furthest_move": "In by 0.74 Å", "move_over_0.5_Å": "2 In, 5 O, 2 Zn and 1 Ga", "bonds_broken": "2 In–O and 1 Zn–O", "bonds_made": "1 In–O, 1 Ga–O and 2 Zn–O"}, "trapped_electrons'_Kohn–Sham_level_eV": {"r²SCAN": -1.5, "HSE06": -2.27, "DD-PBE0": -3.19, "HSE06, relaxed": -2.31}}], "notes": ["Adding this defect and undoing it lowered the cell by 0.60 eV in r²SCAN, so the search began again from the lower cell, in which the chosen O may have moved, and all values are counted from that."], "note_on_the_runs": "A run of rough relaxations has up to four, with the time of all and the steps of the longest.", "run_times": ["rough r²SCAN relaxations of a search, in our DFT code, 116 runs (167 to 168 atoms): 38 to 874 s each on 8 vCPUs (AMD EPYC, Intel Xeon).", "relaxations with a learned potential, and not DFT, 7 runs (167 atoms): 3 to 6 s each on one shared H100.", "r²SCAN relaxation and single point, in our DFT code, 10 runs (167 to 168 atoms): 172 to 476 s each on 8 vCPUs (AMD EPYC).", "single points in HSE06, DD-PBE0, HISS, with the search for lower states, in our DFT code, 4 runs (167 to 168 atoms): 38 to 143 s each on one H200.", "HSE06 relaxation and single point, in our DFT code, 4 runs (167 to 168 atoms): 23 to 61 s each on one H200.", "rough r²SCAN relaxations of a search, in our DFT code (167 atoms): 220 s on 4 vCPUs (AMD EPYC).", "the molecule O₂ in each method, in our DFT code (2 atoms): 69 s on one H200.", "r²SCAN force constants by finite differences, in our DFT code (168 atoms): 266 s on 8 vCPUs (AMD EPYC).", "single points in r²SCAN, HSE06, DD-PBE0, HISS, with the search for lower states, in our DFT code (168 atoms): 142 s on one H200.", "single points in HSE06, with the search for lower states, in our DFT code (168 atoms): 37 s on one H200."]}